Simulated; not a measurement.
{"formula": "Dy3AgGeS7", "space_group": "P6_3", "property": "point defect", "of": {"defect": "N on S's site", "site": ["S", "6c", 0.1016, 0.5807, 0.6514]}, "method": {"name": "r²SCAN supercell at one k-point, searched from several starting structures in PBEsol, corrected for its size, and set against HSE06's band edges", "program": "VASP 6.6.1, with our DFT code for the band edges and the permittivity, and pydefect 0.10.1 for the correction", "known_error": "Twenty-four acceptors' levels were 0.26 eV from measured ones on average, and mostly too deep; formation energies were 0.5 eV off for Schottky and Frenkel pairs, nearly all in halides, and a like calculation of neutral oxygen vacancies was 0.8 eV off."}, "notes": ["Aligned by the mean electrostatic potential, HSE06's valence-band top lies 0.40 eV below r²SCAN's, and its conduction-band bottom 0.20 eV above r²SCAN's, whose gap is 2.33 eV with the supercell's settings. The 4f electrons of Dy are held in the core, so any band edge, level or trapping that they would bring is left out. Unless it is said below, a deep level stays put while those edges move, so its depth changes by that edge's shift.", "N₂ is taken as no richer than at 1000 K and 1 bar, and all else is at 0 K.", "The remaining notes are on the crystal's structure and ground state.", "Dy is calculated as trivalent, with its 4f electrons held in the core, so their moment and levels are left out. Its PAW file is pslibrary's, regenerated with an added f projector that was set by agreement with VASP.", "r²SCAN puts Cu's and Ag's filled d levels too high, so such a compound's gap is typically 0.6 to 1.1 eV too narrow, and can close."], "caution": "Some of these results are doubtful; see the notes after them.", "structure": {"cell": {"a": 9.981, "c": 5.774}, "sites": [["Ag", "2a", 0, 0, 0], ["Dy", "6c", 0.1332, 0.361, 0.3978], ["Ge", "2b", "1/3", "2/3", 0.813], ["S", "2b", "1/3", "2/3", 0.1919], ["S", "6c", 0.107, 0.275, 0.9366], ["S", "6c", 0.1016, 0.5807, 0.6514]], "relaxed_in": "r²SCAN", "starting_structure": "a guess, made by putting other elements into another crystal's structure, and relaxing or resizing it with learned potentials"}, "values": {"host_band_gap_eV": 2.92, "stable_charges": [3, -1], "further_charges_may_be_stable": true, "transition_levels": [{"charges": "+3/-1", "above_valence_band_eV": 0.4, "below_conduction_band_eV": 2.53}], "formation_energy_with_fermi_level_at_valence_band_top_eV": {"+3": 1.98, "+2": 2.63, "+1": 3.26, "-1": 3.58}, "formation_energy_with_fermi_level_in_mid_gap_eV": 2.11, "growth_for_these_energies": {"favours_the_defect": "most", "chemical_potentials_from_elements_at_0_K_eV": {"N": -1.03, "S": -0.6}, "in_equilibrium_with": ["the phases into which the crystal would decompose, in its place", "elemental Ag", "N₂ gas at 1000 K and 1 bar", "solid GeS₂ from the Materials Project", "solid Ag₂GeS₃ from our own calculations"]}}, "ground_state": {"method": "r²SCAN", "program": "our DFT code", "energy_above_hull_meV_per_atom": 10, "magnetic_order_without_4f_moments": "none"}, "notes_on_the_results": {"notes": ["Charges from +3 to −1 were calculated, in a supercell of 48 atoms whose images lie 10.0 Å apart. There, at one mean-value k-point, away from Γ, VASP relaxed 18 defect structures with PBEsol, and then, with r²SCAN, the best at each charge that the defect held. A relaxation stops, often at its first step in the second functional, once it is predicted to gain under 4 meV more in the first or 8 meV in the second, and that gain is counted. One that runs out of steps may have up to 50 meV left. The size correction (after Kumagai and Oba) uses a static permittivity of 15.8 to 16.3 by axis. Of three sites it is on the one that is lowest at a charge of −1, by 0.16 and 0.89 eV in PBEsol. Its other charges were started only there, and on another site its levels may differ.", "The level (+3/−1) is where those two charges cross, but the charge 0 may be stable between them, since the search for a trapped hole found only one that has at most a quarter of its orbital on any one atom, and whose depth this method can't give. Whatever that state's energy, the charges +1 and −1 cross 0.16 eV above the valence-band top and 2.77 eV below the conduction-band bottom, so the acceptor level is at least that deep. The charge of +3 may not be stable at all, since the state at a charge of 0 may lie lower.", "At a charge of −1, it has 1 Ge at 1.86 Å and 3 Dy at 2.22 to 2.70 Å, where S had 1 Ge at 2.23 Å and 3 Dy at 2.78 to 3.04 Å, and one Dy atom has moved 1.0 Å towards the defect's site. At a charge of +3, it has 2 S at 1.80 Å and 2 Dy at 2.45 to 2.49 Å, where S had 1 Ge at 2.23 Å and 3 Dy at 2.78 to 3.04 Å (of which 1 Dy is now 4.44 Å away and 1 Ge is now 3.88 Å away), and lies 1.7 Å off the site, and one Ge atom has moved 1.1 Å away from the defect's site.", "At a charge of +1 it or the atoms near it can rearrange, but the best such structure that was found misses being stable by 0.48 eV where it comes nearest: it has 1 S at 1.79 Å, 1 Ge at 1.94 Å and 2 Dy at 2.59 to 2.77 Å, where S had 1 Ge at 2.23 Å and 3 Dy at 2.78 to 3.04 Å (of which 1 Dy is now 3.50 Å away), and one S atom has moved 1.5 Å towards the defect's site.", "These energies put the crystal 10 meV per atom above its competing phases of other formulas, which is within the functional's error, so it is taken as level with them, which narrows the chemical potentials' range or fixes them.", "These further numbers aren't settled. A state at a charge of 0 isn't counted, since a carrier might trap itself more deeply. If it is counted, then by r²SCAN's own states, at +3, +2, +1, 0 and −1, (0/−1) lies 1.26 eV inside the valence band, and (+3/−1) lies 0.40 eV above the valence-band top. At a charge of 0 the search for a trapped hole found one that is bound by 0.27 eV, but only 23% of it lies on its leading atom. The distortion that traps the hole costs 0.30 eV, so that its light would peak at 2.36 eV.", "Only the nearest neighbours are listed, so longer bonds may be left out. HSE06 often makes so wide a gap too narrow, by a few tenths of an eV or, in the widest, by over 2 eV, so levels may lie further from one edge or both than is given, and one just inside the true gap may be missed. The edges' error also passes into the formation energies of charged states, and of those with a shallow or localised carrier."]}, "run_times": {"this_property": ["Our DFT code, r²SCAN single point (24 atoms, 36 k-points): 14 s on 4 vCPUs (AMD EPYC).", "Our DFT code, HSE06 single point with band energies (24 atoms, 36 k-points, bands at 4 k-points): 11 min on 16 vCPUs (Intel Xeon).", "Our DFT code, r²SCAN single point with band energies (24 atoms, 45 k-points, bands at 4 k-points): 22 s on 4 vCPUs (AMD EPYC).", "Our DFT code, r²SCAN DFPT Γ-point phonons, permittivity and Born charges with their ground state (24 atoms, 45 k-points, 288-point k-mesh for the field's response in a reduced basis): 26 min on 16 vCPUs (Intel Xeon).", "pydefect, finite-size charge corrections, 26 runs: 1 to 3 s each on 4 vCPUs, summing to 53 s.", "Its runs, timed or not, include those on the perfect crystal, and any on an element, but not those behind its hull of competing phases."]}}